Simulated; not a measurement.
{"formula": "Na2Cu2ZrSe4", "space_group": "C2/m", "property": "orbital make-up of the electronic states", "method": {"name": "r²SCAN, with Löwdin's projections of the states", "program": "our DFT code", "known_error": "In our tests on 61 crystals, our DFT code and VASP agreed within 0.05 eV on a centre and 1 point on a share nine times in ten, but another choice of orbitals often changes a share by 10 to 60% of itself, and typically moves a centre by 0.1 eV, or by 0.3 for an early metal's d and 0.7 for a metal's p."}, "notes": ["Our DFT code projects the states on free atoms' orbitals, made orthogonal by Löwdin's method, and our own script averages over energy, so counts and shares are approximate.", "A shell's centre is the mean energy of the middle 80% of its filled states, over all its element's atoms, and its marks are the means around their 10% and 90% points. Its count includes its share of the bonds, so a formally empty shell has one too.", "Energies are from the Fermi level, and states are counted down to −12 eV, or −17 for Zr 4d and Se 4p. A shell may have gaps between its marks, so its centre is a mean and needn't be a level. Weight in a distant band can pull a mark far out, and the centre too.", "Densities of states are of both spins, and are converged to about 5%, except beside narrow peaks and in dips. Those at the Fermi level are averaged over about 0.1 eV, so beside a steep edge they take in its tail.", "The rest of the states lies in shells that aren't named, such as most elements' outer s, or in no orbital, as between the atoms. Most metals' empty p shells aren't projected on, so their neighbours' counts and shares take in part of that weight.", "These states are calculated without spin–orbit coupling, which would split Se 4p.", "The remaining notes are on the crystal's structure and ground state.", "r²SCAN puts Cu's and Ag's filled d levels too high, so such a compound's gap is typically 0.6 to 1.1 eV too narrow, and can close."], "values": {"filled_shells": {"Cu 3d": {"electrons_per_atom": 9.7, "centre_eV": -2.53, "lower_mark_eV": -4.1, "upper_mark_eV": -1.2}, "Zr 4d": {"electrons_per_atom": 2.7, "centre_eV": null, "lower_mark_eV": null, "upper_mark_eV": -1.5}, "Se 4p": {"electrons_per_atom": 4.9, "centre_eV": -3.63, "lower_mark_eV": -5.4, "upper_mark_eV": -1.2}}, "states_at_the_fermi_level_per_eV_per_atom": 0.052, "mean_states_per_eV_per_atom_in_ranges_from_the_fermi_level": {"−1.5 to 0 eV": 0.5, "−0.3 to 0 eV": 0.08, "0 to 0.3 eV": 0.057, "0 to 1.5 eV": 0.31}, "shares_at_the_fermi_level_percent": {"Se 4p": 42, "Zr 4d": 31, "Cu 3d": 23, "the rest": 4}, "states_at_the_fermi_level_per_eV_per_atom_of_its_element": {"Cu 3d": 0.054, "Zr 4d": 0.15, "Se 4p": 0.049}}, "structure": {"cell": {"a": 14.226, "b": 3.876, "c": 7.382, "beta": 112.21}, "sites": [["Na", "4i", 0.1369, 0, 0.5651], ["Cu", "4i", 0.3168, 0, 0.0091], ["Zr", "2a", 0, 0, 0], ["Se", "4i", 0.2048, 0, 0.2066], ["Se", "4i", 0.4881, 0, 0.2492]], "relaxed_in": "r²SCAN", "starting_structure": "a calculated one, made by putting other elements into a structure from the Materials Project or the Crystallography Open Database and relaxing it with the learned potential PET-OMat"}, "ground_state": {"method": "r²SCAN", "program": "our DFT code", "energy_above_hull_meV_per_atom": 9, "magnetic_order": "none"}, "notes_on_the_results": {"notes": ["Part of Zr 4d lies far down, among the s bands, which pull its lower mark down to −9.6 eV, and can pull its centre too, which comes out at −3.81 eV, so neither is given as a value.", "Within 1.5 eV of the Fermi level the density of states, per eV and atom and averaged over about 0.1 eV, is highest (1.18) at −1.40 eV. It stays above half of that from −2.93 to −0.93 eV, which reaches beyond those 1.5 eV. Within 1.5 eV of the Fermi level it is lowest (0.039) at +0.05 eV."]}, "run_times": {"this_property": ["Our DFT code, r²SCAN single point with density of states (9 atoms, 500 k-points, 3,240-point k-mesh for the density of states): 97 s on 16 vCPUs (Intel Xeon)."]}}